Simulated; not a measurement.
{"formula": "K2WBr4Cl2", "space_group": "C2/m", "property": "magnetic ground state among collinear orders", "method": {"name": "r²SCAN+U+rVV10 (U = 3 eV on W)", "program": "dft", "known_error": "On oxides and halides with a U in our tests, it told rightly whether a magnet has a net moment or is an antiferromagnet in 158 of 184, missed measured ordered moments by 0.3 μB on average, and gave an order to 10 of 11 that really have none. Its competing phases and elements may have used any of our builds. Put on one zero, their energies agreed within 0.13 meV per atom in nine of ten, but about one magnetic run in fifty ended in another state."}, "notes": ["The moments are spins alone, and a site's is that within a sphere whose radius is about 0.4 of its atom's shortest bond. That holds only a third to three quarters of a 4d or 5d ion's spin.", "The values with spin–orbit coupling rest on a further run, with no atom moved and the spins started along c. All the others leave it out.", "The magnetic orders were compared without spin–orbit coupling, which is strong on W, and can change which is lowest."], "caution": "Some of these results are doubtful; see the notes after them.", "values": {"magnetic_order": "antiferromagnetic", "kind_of_order_is_decided_in_this_method": true, "net_moment_μB_per_formula_unit": 0.0, "site_moments_μB": {"W": [1.26, -1.26]}, "with_spin_orbit": {"sizes_of_spin_moments_μB": {"W": 1.22}}, "without_it_on_the_same_k_points": {"sizes_of_spin_moments_μB": {"W": 1.26}}, "list_of_orders": [{"order": "the ground state's order (spins opposed in half of the W–W pairs at 7.05 Å and half at 7.12 Å)", "energy_meV_per_magnetic_atom": -3.2}, {"order": "spins opposed in none of the W–W pairs at 7.05 Å and all at 7.12 Å", "energy_meV_per_magnetic_atom": -0.9}, {"order": "spins opposed in all of the W–W pairs at 7.05 Å and none at 7.12 Å", "energy_meV_per_magnetic_atom": -0.3}, {"order": "parallel spins", "energy_meV_per_magnetic_atom": 0}]}, "structure": {"cell": {"a": 12.202, "b": 7.336, "c": 7.517, "beta": 128.8}, "sites": [["K", "4i", 0.2487, 0, 0.7727], ["W", "2a", 0, 0, 0], ["Br", "8j", 0.0319, 0.2451, 0.2723], ["Cl", "4i", 0.2456, 0, 0.1948]], "relaxed_in": "r²SCAN+U+rVV10 (U = 3 eV on W)", "starting_structure": "a calculated one, made by putting other elements into a structure from the Materials Project or the Crystallography Open Database and relaxing it with the learned potential PET-OMat"}, "ground_state": {"method": "r²SCAN+U+rVV10", "program": "dft", "energy_above_hull_meV_per_atom": 1}, "notes_on_the_results": {"notes": ["By their coarse meshes of k-points, the list's energies can be several meV off.", "Spins are opposed in half of the W–W pairs at 7.05 Å and in half at 7.12 Å. The spins form alternating (1 1 −1) layers, 5.2 Å apart. With its spins parallel, the net moment is 2.00 μB per formula unit, which counts the spin outside the spheres too.", "This is the lowest state found from ten collinear starts. The list's distances and energies, per W, are from rougher runs with fewer k-points, on the structure relaxed from parallel spins. With the full k-points, and relaxed only where that promised a gain, this state lies 3.1 meV per W below parallel spins. Relaxing this order promised next to no gain, so its structure is the one to which the parallel start relaxed. The list leaves out further states, from +0.4 up.", "The electrons with a U may settle in several states, and this is the lowest that a search found in this cell.", "The gap in r²SCAN+U+rVV10 may be too narrow, but a U on Mo or W can also open a gap in a crystal that is really a metal."]}}